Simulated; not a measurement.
{"material": "amorphous SiO₂/largely crystalline HfO₂ with an oxide layer of 75% Ba and 25% Pb", "family": "dipole layers between amorphous silica and largely crystalline hafnia", "design": {"dopant": "Pb", "codopant": "Ba", "share": 75}, "added_cations_1e14_per_cm2": {"Ba": 5.44, "Pb": 1.81}, "method": "Learned potentials made this structure. NEP89 quenched the two films, and PET-MAD relaxed them, and then, with every mass set to 25 u, melted the middle of the stack at 5000 K, held it at 3200 K for 4.5 ps, cooled it to 1400 K in 9 ps and then to 100 K, and relaxed it. r²SCAN at 500 eV (PAW, Γ point, dipole correction) then relaxed it for up to 12 steps, towards 0.12 eV/Å. Atoms tagged 0 stayed where the potentials put them, and those tagged 2 moved as one body. The undoped stacks' and crystalline oxides' values were calculated beforehand in the DFT code, with the same PAW files. A threshold shift is the vacuum step of a blank, which is the same stack with a layer of HfO₂, less this stack's.", "check_against_measurements": "This method missed its check: for six elements, differences between mean shifts were 0.32 V off, where 0.25 was allowed and predicting no change gives 0.44. That supports a large change's direction, and not its size. The other quantities are unchecked. No measured shift was compared for Ba. No measured shift was compared for Pb.", "limits": "There is no silicon channel, gate metal or fixed charge, and the layer was put at the interface by hand. The potentials have no explicit long-range electrostatics. PET-MAD's energies favour large dipoles more than r²SCAN's do, so it probably exaggerates differences between layers. The slab's free faces can set its gap. The melt's height is fixed by an assumed volume for each oxide, which the added thickness mostly repeats.", "note": "This is one small glass. Its step scatters from glass to glass by 0.6 to 1.2 V, depending on the layer, so only the mean of many is a prediction. A state's shares are as the DFT code divides it among the atoms, and another division would give other shares.", "zero_of_the_shifts": "The blank only adds HfO₂ to HfO₂, which should shift nothing, yet its vacuum step lies 0.26 ± 0.05 V from that of the stack with no layer, for an unknown cause. So the zero of these shifts is unsure by about that much, and those from the blank were mostly more negative than the measured ones.", "threshold_shift_of_all_cells_V": {"mean": -1.368, "standard_error": 0.085, "cells": 128, "mean_from_the_stack_with_no_layer": -1.103}, "r2SCAN": {"vacuum_step_hafnia_less_silica_eV": 2.104, "slab_gap_eV": 2.09, "highest_filled_state_shares": {"O": 0.95, "Si": 0.0, "Hf": 0.04, "Pb": 0.0, "Ba": 0.0}, "lowest_empty_state_shares": {"O": 0.71, "Si": 0.21, "Hf": 0.0, "Pb": 0.01, "Ba": 0.06}, "threshold_shift_V": -3.493, "largest_force_left_eV_per_angstrom": 0.086, "dopants": {"Ba": {"effective_coordination_number": 3.96, "oxygen_bond_angstrom": 2.559, "share_of_its_oxygens_on_Si": 0.37, "share_of_its_oxygens_on_Hf": 0.63}, "Pb": {"effective_coordination_number": 3.51, "oxygen_bond_angstrom": 2.284, "share_of_its_oxygens_on_Si": 0.57, "share_of_its_oxygens_on_Hf": 0.43}}, "Si_O_Si_bridges": 45, "oxygens_on_one_Si": 6, "O_O_bonds": 0}, "structure_from_the_learned_potentials": {"cell_angstrom": [10.5, 10.5, 30.0], "elements": "O O O Si O O Si Si O O O O O O Si O O Si Si O O O Si O O Si Si Si Si O O O Si Si O O O O O O O O O Si O Si O O O O O O Si Si Si O Si O Si O Si O O Si O Si Si O O O O O O O Hf O O O Hf O O O Hf O O O O Hf Hf Hf O Hf Hf Hf O Hf Hf O Hf O Hf Hf O O O Hf Hf O O O O O Hf O O O Hf O O O Hf Hf O Hf O Hf Hf O O O O O O O O O Hf O O O O O O O O O O Pb Ba O O Ba Ba Ba O Pb O Ba O Ba", "tags": "0010101110110011100001100000111101010111100011001100110001111111000011002121222112111212221121211121112122122111121222122221211111122211222212121111111111111111", "positions_angstrom": [[1.993, 1.491, 8.979], [4.124, 2.274, 7.582], [4.149, 0.477, 12.543], [9.264, 4.665, 6.057], [8.6, 8.876, 10.094], [5.684, 2.677, 5.55], [4.717, 9.935, 9.63], [3.94, 4.093, 11.188], [5.908, 8.882, 10.037], [8.797, 4.752, 7.612], [1.519, 9.241, 12.6], [1.063, 5.709, 9.774], [2.145, 7.383, 8.042], [10.11, 0.345, 8.734], [6.558, 5.289, 10.758], [9.688, 7.978, 12.563], [3.603, 3.57, 9.723], [0.971, 0.713, 7.971], [4.201, 2.12, 5.976], [4.209, 0.537, 5.614], [8.827, 8.846, 6.067], [4.671, 2.905, 11.965], [8.7, 10.278, 9.284], [0.707, 1.694, 6.688], [6.186, 9.282, 6.046], [2.077, 8.446, 6.809], [9.853, 7.606, 6.377], [4.667, 9.713, 6.435], [5.236, 1.402, 11.762], [2.296, 1.46, 14.16], [7.54, 4.479, 11.798], [6.615, 4.565, 9.31], [0.854, 7.152, 9.006], [8.968, 3.81, 11.389], [7.365, 2.613, 7.681], [4.99, 5.338, 11.219], [4.688, 10.034, 8.023], [3.782, 9.796, 14.742], [1.4, 6.67, 12.231], [0.671, 8.196, 10.26], [4.938, 1.791, 14.682], [10.065, 7.369, 8.003], [2.804, 2.816, 5.403], [7.881, 3.848, 8.599], [5.217, 0.916, 10.226], [8.226, 1.099, 11.959], [1.689, 9.894, 7.414], [1.978, 3.761, 7.68], [10.317, 4.595, 11.792], [7.21, 6.728, 10.631], [3.549, 8.567, 6.134], [7.71, 10.076, 8.07], [3.777, 0.828, 14.199], [1.184, 5.339, 11.351], [2.926, 2.761, 8.549], [8.186, 3.61, 5.384], [1.425, 3.113, 6.295], [3.398, 9.485, 10.394], [8.557, 8.954, 13.225], [7.189, 8.732, 12.32], [7.219, 8.322, 10.742], [9.141, 2.423, 12.222], [6.711, 1.308, 12.438], [0.655, 8.094, 11.894], [9.304, 6.249, 5.641], [7.235, 2.443, 6.059], [7.643, 9.903, 6.46], [7.726, 0.898, 5.768], [8.92, 3.479, 9.812], [2.456, 4.403, 11.78], [0.268, 4.088, 5.724], [0.856, 7.983, 5.826], [8.336, 4.858, 24.563], [9.442, 10.204, 18.938], [1.792, 3.105, 24.187], [9.059, 10.491, 12.783], [8.334, 1.359, 24.559], [0.32, 10.106, 22.802], [9.707, 8.355, 23.088], [1.671, 1.364, 20.452], [4.192, 10.07, 19.031], [0.318, 3.107, 22.8], [5.493, 8.386, 19.256], [1.505, 3.364, 18.848], [6.941, 4.814, 20.734], [3.043, 10.113, 22.604], [4.213, 8.304, 20.935], [1.792, 10.106, 24.189], [1.793, 6.605, 24.183], [7.043, 6.606, 24.191], [4.154, 3.129, 19.058], [2.783, 3.118, 20.509], [4.458, 8.358, 23.086], [2.759, 10.083, 20.425], [3.087, 8.358, 24.555], [8.107, 10.139, 20.433], [8.023, 6.592, 20.519], [6.947, 8.39, 20.701], [7.039, 3.105, 24.188], [9.443, 1.388, 20.933], [8.087, 3.065, 20.453], [0.233, 4.86, 19.448], [0.644, 1.357, 24.615], [9.325, 6.406, 18.976], [3.087, 4.855, 24.554], [9.706, 1.356, 23.088], [0.221, 1.373, 18.966], [5.895, 8.36, 24.616], [5.568, 3.105, 22.798], [5.523, 8.061, 17.118], [0.657, 1.486, 17.055], [1.654, 4.866, 20.899], [5.424, 1.322, 19.241], [3.045, 6.608, 22.6], [4.095, 6.617, 18.941], [5.571, 6.608, 22.801], [4.454, 1.355, 23.088], [0.646, 4.859, 24.613], [9.454, 8.33, 20.857], [8.294, 10.106, 22.605], [7.042, 10.106, 24.188], [9.704, 4.856, 23.088], [8.337, 8.356, 24.561], [5.487, 4.828, 19.255], [0.646, 8.353, 24.614], [2.766, 6.623, 20.503], [0.209, 8.343, 19.116], [4.156, 1.36, 20.952], [1.684, 8.347, 20.698], [10.318, 8.167, 17.167], [6.938, 1.344, 20.651], [8.293, 6.606, 22.605], [0.321, 6.606, 22.794], [5.894, 4.856, 24.613], [6.705, 10.071, 18.804], [9.446, 4.827, 21.009], [4.458, 4.856, 23.084], [5.892, 1.356, 24.614], [3.04, 3.102, 22.601], [3.085, 1.358, 24.564], [4.207, 4.899, 20.924], [8.29, 3.11, 22.604], [1.369, 6.514, 18.945], [5.573, 10.107, 22.795], [6.704, 3.145, 18.85], [8.205, 0.867, 10.369], [9.459, 3.167, 18.935], [3.742, 8.592, 12.515], [8.181, 7.056, 16.814], [8.307, 8.824, 14.754], [1.471, 9.95, 18.753], [6.691, 3.088, 16.27], [1.42, 1.176, 11.862], [6.165, 10.091, 16.021], [5.282, 4.903, 17.067], [3.954, 6.639, 16.719], [5.223, 1.498, 17.267], [1.081, 9.854, 15.962], [6.66, 6.584, 18.971], [2.913, 2.794, 16.767]]}, "structure_after_r2SCAN": {"cell_angstrom": [10.5, 10.5, 30.0], "elements": "O O O Si O O Si Si O O O O O O Si O O Si Si O O O Si O O Si Si Si Si O O O Si Si O O O O O O O O O Si O Si O O O O O O Si Si Si O Si O Si O Si O O Si O Si Si O O O O O O O Hf O O O Hf O O O Hf O O O O Hf Hf Hf O Hf Hf Hf O Hf Hf O Hf O Hf Hf O O O Hf Hf O O O O O Hf O O O Hf O O O Hf Hf O Hf O Hf Hf O O O O O O O O O Hf O O O O O O O O O O Pb Ba O O Ba Ba Ba O Pb O Ba O Ba", "tags": "0010101110110011100001100000111101010111100011001100110001111111000011002121222112111212221121211121112122122111121222122221211111122211222212121111111111111111", "positions_angstrom": [[1.993, 1.491, 8.979], [4.124, 2.274, 7.582], [4.032, 0.483, 12.663], [9.264, 4.665, 6.057], [8.613, 8.873, 10.1], [5.684, 2.677, 5.55], [4.663, 9.939, 9.646], [3.889, 4.104, 11.191], [5.992, 9.086, 10.039], [8.797, 4.752, 7.612], [1.486, 9.28, 12.574], [1.016, 5.703, 9.765], [2.145, 7.383, 8.042], [10.11, 0.345, 8.734], [6.515, 5.335, 10.694], [9.64, 8.052, 12.557], [3.59, 3.599, 9.711], [0.971, 0.713, 7.971], [4.201, 2.12, 5.976], [4.209, 0.537, 5.614], [8.827, 8.846, 6.067], [4.535, 2.914, 12.034], [8.701, 10.279, 9.303], [0.707, 1.694, 6.688], [6.186, 9.282, 6.046], [2.077, 8.446, 6.809], [9.853, 7.606, 6.377], [4.667, 9.713, 6.435], [5.057, 1.395, 11.802], [2.48, 1.354, 14.601], [7.535, 4.592, 11.74], [6.602, 4.571, 9.263], [0.854, 7.152, 9.006], [8.913, 3.808, 11.396], [7.365, 2.613, 7.681], [4.965, 5.324, 11.189], [4.688, 10.034, 8.023], [3.857, 9.558, 14.76], [1.299, 6.686, 12.232], [0.652, 8.191, 10.246], [5.21, 1.437, 14.866], [10.065, 7.369, 8.003], [2.804, 2.816, 5.403], [7.881, 3.848, 8.599], [4.959, 0.97, 10.246], [8.11, 1.085, 12.002], [1.689, 9.894, 7.414], [1.978, 3.761, 7.68], [10.295, 4.539, 11.788], [7.09, 6.791, 10.474], [3.549, 8.567, 6.134], [7.71, 10.076, 8.07], [3.924, 0.643, 14.418], [1.126, 5.357, 11.353], [2.926, 2.761, 8.549], [8.186, 3.61, 5.384], [1.425, 3.113, 6.295], [3.414, 9.312, 10.369], [8.459, 8.908, 13.316], [7.145, 8.66, 12.333], [7.207, 8.363, 10.744], [8.981, 2.449, 12.281], [6.572, 1.306, 12.346], [0.605, 8.141, 11.89], [9.304, 6.249, 5.641], [7.235, 2.443, 6.059], [7.643, 9.903, 6.46], [7.726, 0.898, 5.768], [8.887, 3.457, 9.817], [2.413, 4.449, 11.774], [0.268, 4.088, 5.724], [0.856, 7.983, 5.826], [8.141, 4.385, 24.97], [9.256, 9.712, 19.352], [1.596, 2.632, 24.594], [8.874, 10.506, 12.924], [8.138, 0.886, 24.966], [0.125, 9.633, 23.209], [9.511, 7.882, 23.495], [1.478, 0.892, 20.865], [3.985, 9.604, 19.396], [0.123, 2.634, 23.207], [5.298, 7.924, 19.646], [1.305, 2.889, 19.266], [6.739, 4.355, 21.131], [2.848, 9.64, 23.011], [4.015, 7.842, 21.312], [1.597, 9.633, 24.596], [1.597, 6.132, 24.59], [6.848, 6.132, 24.598], [3.966, 2.654, 19.474], [2.585, 2.646, 20.93], [4.263, 7.885, 23.492], [2.59, 9.611, 20.857], [2.891, 7.885, 24.962], [7.907, 9.672, 20.844], [7.83, 6.129, 20.921], [6.741, 7.923, 21.086], [6.844, 2.632, 24.595], [9.244, 0.922, 21.314], [7.896, 2.59, 20.868], [0.043, 4.394, 19.859], [0.448, 0.884, 25.022], [9.146, 5.978, 19.355], [2.891, 4.382, 24.961], [9.511, 0.883, 23.495], [0.036, 0.9, 19.387], [5.7, 7.887, 25.023], [5.373, 2.632, 23.204], [5.308, 7.634, 17.459], [0.524, 0.986, 17.459], [1.448, 4.398, 21.305], [5.218, 0.856, 19.628], [2.85, 6.134, 23.006], [3.91, 6.15, 19.33], [5.376, 6.135, 23.208], [4.258, 0.882, 23.495], [0.45, 4.386, 25.02], [9.25, 7.852, 21.262], [8.099, 9.633, 23.011], [6.846, 9.633, 24.595], [9.509, 4.383, 23.495], [8.141, 7.883, 24.968], [5.295, 4.37, 19.684], [0.45, 7.88, 25.021], [2.574, 6.15, 20.92], [0.024, 7.865, 19.569], [3.966, 0.872, 21.336], [1.478, 7.87, 21.114], [10.228, 7.768, 17.546], [6.727, 0.869, 21.037], [8.098, 6.133, 23.012], [0.126, 6.132, 23.201], [5.699, 4.383, 25.019], [6.515, 9.605, 19.173], [9.238, 4.366, 21.391], [4.262, 4.383, 23.49], [5.697, 0.882, 25.021], [2.844, 2.629, 23.008], [2.89, 0.885, 24.97], [4.003, 4.439, 21.314], [8.095, 2.637, 23.011], [1.192, 6.044, 19.344], [5.377, 9.634, 23.202], [6.5, 2.671, 19.269], [8.216, 0.85, 10.408], [9.258, 2.689, 19.324], [3.697, 8.546, 12.587], [8.069, 6.768, 17.222], [8.18, 8.636, 14.82], [1.288, 9.483, 19.202], [6.644, 2.68, 16.777], [1.24, 1.312, 12.573], [6.083, 9.679, 16.432], [5.062, 4.404, 17.473], [3.79, 6.145, 17.128], [5.007, 1.05, 17.6], [1.345, 9.357, 16.651], [6.478, 6.123, 19.339], [2.761, 2.453, 17.217]]}, "run_times": ["melt and quench of 2 cells with the learned potential PET-MAD, 64 runs (160 atoms): 2,989 to 5,808 s each on 4 vCPUs (AMD EPYC, Intel Xeon).", "r²SCAN relaxation, 128 runs (160 atoms): 133 to 1,210 s each on 16 vCPUs (AMD EPYC, Intel Xeon).", "HSE06 single point, 4 runs (160 atoms): 426 to 1,100 s each on 16 vCPUs (AMD EPYC, Intel Xeon)."]}